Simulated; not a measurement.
{"formula": "PtGa2Cl8", "space_group": "C2/m", "property": "refractive index and optical absorption", "method": {"name": "r²SCAN+rVV10 by independent particles, moved to HSE06's gap, without excitons, local fields, phonons or spin–orbit coupling", "program": "dft", "known_error": "In our tests on three crystals of molecules or rare-gas atoms the refractive index was 6 to 9% too high, partly because their relaxed cells are denser than the measured ones."}, "notes": ["If p, d or f levels of Pt form a band edge, spin–orbit coupling mixes them, which can brighten a weak or forbidden transition, though not one that parity forbids, and can shrink the spread between polarisations.", "If this gap lies between the filled and the empty d levels of Pt, excitations within that shell can absorb light far below it.", "The onsets rest on HSE06's gap, which is too narrow in such crystals, and leave out excitons, which lower a real edge and so take back much of that error, or reverse it. In our two tests, that gap lay 0.3 and 0.4 eV above the measured edge of absorption.", "Coordinates of k are in the reciprocal axes of the conventional cell.", "The remaining notes are on the crystal's structure and ground state.", "In a crystal of molecules, the gap in r²SCAN+rVV10 was typically 35 to 45% narrower than by G₀W₀ in our tests.", "With spin–orbit coupling a gap in r²SCAN+rVV10 is usually too narrow, so it needn't be nearer the real one than the gap without."], "caution": "Some of these results are doubtful; see the notes after them.", "structure": {"cell": {"a": 11.807, "b": 7.044, "c": 7.044, "beta": 94.96}, "sites": [["Pt", "2a", 0, 0, 0], ["Ga", "4i", 0.2205, 0, 0.3218], ["Cl", "4i", 0.1685, 0, 0.6051], ["Cl", "4i", 0.3971, 0, 0.292], ["Cl", "8j", 0.1218, 0.2247, 0.1416]], "relaxed_in": "r²SCAN+rVV10", "starting_structure": "a calculated one from the Open Quantum Materials Database"}, "values": {"refractive_index_at_long_wavelengths": 1.81, "electronic_permittivity": 3.26, "refractive_index_at_589_nm": 1.84, "refractive_index_at_589_nm_by_polarisation": {"at 31° from c": 1.77, "along b": 1.81, "at 36° from a": 1.94}, "birefringence_at_long_wavelengths": 0.154, "birefringence_at_589_nm": 0.17, "abbe_number": 33, "onset_of_direct_absorption_at_1_per_μm_eV": 4.01, "onset_above_band_gap_eV": 0.21, "onset_of_direct_absorption_at_10_per_μm_eV": 4.91, "direct_absorption_at_589_nm_per_μm": 0, "efficiency_of_an_ideal_solar_cell_0.5_μm_thick_by_direct_absorption_percent": 0.1}, "ground_state": {"method": "r²SCAN+rVV10", "program": "dft", "energy_above_hull_meV_per_atom": 19, "magnetic_order": "none"}, "notes_on_the_results": {"notes": ["Every transition is moved up by 1.32 eV, which makes the least direct gap 3.81 eV, as in HSE06. That is also its band gap, to within 0.02 eV.", "The transition across r²SCAN+rVV10's least direct gap, at the zone-boundary point k = (0.5, 0.5, 0), is forbidden or nearly so: its Kane energy 2|p|²/m is under 0.01 eV. The first transition at that point whose mean Kane energy is 1 eV or more lies 2.95 eV higher.", "Some polarisation reaches 1 per μm at 3.88 eV, but from 4.11 to 4.54 eV none does, and only at 5.47 eV do they all. The first polarisation lies at 38° from a and the last at 33° from c, 89° apart. In between, the strongest absorption falls back to 0.00 per μm, at 4.38 eV.", "Up to 11 eV, the mean ε₂, smoothed by 0.1 eV, has peaks of 3.7 at 6.8 eV, 3.9 at 8.6 eV and 3.7 at 9.7 eV.", "Spin–orbit coupling, which is left out, narrows the least direct gap by 0.20 eV, and may move the onsets by as much.", "A weaker band lies below the main absorption, and the onset at 1 per μm may be either's.", "The remaining notes are on the crystal's structure and ground state.", "Learned potentials relaxed some other structures of this formula and put them higher, and DFT didn't calculate them, so one may still be lower."]}, "run_times": {"this_property": ["HSE06 single point with band energies (11 atoms, 36 k-points, bands at 3 k-points): 40 s on 16 vCPUs (Intel Xeon).", "r²SCAN+rVV10 single point with independent-particle optics (11 atoms, 60 k-points, 30-point k-mesh for the optics, 108 bands, k·p interpolation between the k-points): 69 s on 4 vCPUs (Intel Xeon).", "r²SCAN+rVV10 single point with independent-particle optics (11 atoms, 60 k-points, 1 k-point for the optics, 26 empty bands): 34 s on 4 vCPUs (Intel Xeon).", "Together these used 18 vCPU-minutes."]}}